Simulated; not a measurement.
{"formula": "SmH3", "space_group": "P-3c1", "property": "Seebeck coefficient against doping and temperature", "of": {"carriers": "electrons"}, "method": {"name": "Boltzmann equation at a constant relaxation time, on HSE06's bands without spin–orbit coupling, as our own script fitted them to its levels and r²SCAN's", "program": "Our DFT code and BoltzTraP2 26.3.1", "known_error": "In our tests on five undoped semimetals at 300 K, it had the wrong sign in two, and missed the measured coefficients by 8 to 79 μV/K, while it gave another, Fe₂VAl, a false gap of about 1 eV. In later tests with our DFT code on ScAs and WSi₂, whose bands overlap by over 1 eV, it had the right signs, and missed their small coefficients by up to 7 μV/K. In our tests on 16 doped crystals with gaps under 1 eV in r²SCAN, it missed 66 measured coefficients by 20 μV/K in the median, and nine in ten by under 70. Those tests were with spin–orbit coupling."}, "notes": ["BoltzTraP2 interpolated the bands from 76 k-points that symmetry leaves distinct, and misses further points near the edges by about 1 meV.", "The undoped values hang on the gap, and the coefficient above all on the assumption that electrons and holes have the same relaxation time. At 300 K they hold only for a perfect crystal, since a real one's defects can outnumber so few carriers.", "Each mass is that of one parabolic band with as many electrons and the same conductivity or Seebeck coefficient. Those are of the electrons alone, and count the undoped crystal's own among them.", "The values without an axis are for grains of all orientations side by side.", "While one sign of carrier conducts, the coefficient depends on how the relaxation time changes with energy, and not on its length. The second set of values has scattering in proportion to the density of states, which in doped crystals missed measurements by more, nearly always falling short, and sometimes had the wrong sign.", "The highest power factor is sought among the dopings of 10¹⁷ to 10²¹ per cm³ that give the coefficient the carriers' own sign, and leave the Fermi level within 0.5 eV of the gap.", "Doping only moves the Fermi level in the static crystal's bands, which is crude at 10²¹ per cm³. Phonon drag and polarons are left out, and whether the crystal can be so doped or so heated isn't calculated.", "The remaining notes are on the crystal's structure and ground state.", "Sm is calculated as trivalent, with its 4f electrons held in the core, so their moment and levels are left out. Its PAW file is pslibrary's, regenerated with an added f projector that was set by agreement with VASP.", "Sm's empty 4f level may really lie below the conduction band, and narrow the gap."], "caution": "Some of these results are doubtful; see the notes after them.", "values": {"net_doping_per_cm3": [1e+18, 1e+19, 1e+20, 1e+21], "seebeck_coefficient_microvolt_per_K": {"300 K": [-385, -196, -59, null], "600 K": [-381, -279, -110, null], "900 K": [-51, -290, -150, null]}, "seebeck_coefficient_with_scattering_by_density_of_states_microvolt_per_K": {"300 K": [-337, -155, -39, null], "600 K": [-307, -234, -78, null], "900 K": [31, -231, -111, null]}, "seebeck_coefficient_by_axis_microvolt_per_K": {"a": {"300 K": [-385, -196, -59, null], "600 K": [-388, -279, -110, null], "900 K": [-70, -293, -149, null]}, "c": {"300 K": [-385, -196, -59, null], "600 K": [-365, -278, -110, null], "900 K": [-12, -283, -150, null]}}, "conductivity_over_relaxation_time_1e18_per_ohm_m_s": {"300 K": [0.065, 0.65, 6.3, null], "600 K": [0.074, 0.64, 6.3, null], "900 K": [0.28, 0.68, 6.2, null]}, "conductivity_over_relaxation_time_by_axis_1e18_per_ohm_m_s": {"a": {"300 K": [0.067, 0.67, 6.5, null], "600 K": [0.076, 0.66, 6.5, null], "900 K": [0.28, 0.7, 6.4, null]}, "c": {"300 K": [0.061, 0.6, 5.9, null], "600 K": [0.07, 0.6, 5.8, null], "900 K": [0.28, 0.64, 5.7, null]}}, "undoped_seebeck_coefficient_microvolt_per_K": {"300 K": 100, "600 K": 58, "900 K": 42}, "undoped_seebeck_coefficient_with_scattering_by_density_of_states_microvolt_per_K": {"300 K": 254, "600 K": 146, "900 K": 107}, "undoped_seebeck_coefficient_by_axis_microvolt_per_K": {"a": {"300 K": 58, "600 K": 32, "900 K": 22}, "c": {"300 K": 182, "600 K": 106, "900 K": 79}}, "undoped_conductivity_over_relaxation_time_1e18_per_ohm_m_s": {"300 K": 0.00023, "600 K": 0.04, "900 K": 0.28}, "undoped_conductivity_over_relaxation_time_by_axis_1e18_per_ohm_m_s": {"a": {"300 K": 0.00023, "600 K": 0.039, "900 K": 0.28}, "c": {"300 K": 0.00024, "600 K": 0.041, "900 K": 0.29}}, "undoped_carriers_of_each_sign_per_cm3": {"300 K": 1500000000000000.0, "600 K": 2.7e+17, "900 K": 2e+18}, "fermi_level_above_the_conduction_band_bottom_eV": {"300 K": [-0.05, 0.02, 0.18, null], "600 K": [-0.15, -0.03, 0.16, null], "900 K": [-0.21, -0.09, 0.14, null]}, "conductivity_mass_in_electron_masses": {"300 K": [0.43, 0.43, 0.45, null], "600 K": [0.44, 0.44, 0.45, null], "900 K": [0.45, 0.45, 0.46, null]}, "seebeck_mass_in_electron_masses": {"300 K": [0.43, 0.43, 0.43, null], "600 K": [0.43, 0.43, 0.44, null], "900 K": [0.43, 0.43, 0.44, null]}, "highest_power_factor_over_relaxation_time_1e10_W_per_m_K2_s": {"300 K": 2.8, "600 K": 7.7, "900 K": 14}, "doping_at_that_power_factor_per_cm3": {"300 K": 2e+19, "600 K": 7e+19, "900 K": 1e+20}, "seebeck_coefficient_at_that_power_factor_microvolt_per_K": {"300 K": -133, "600 K": -134, "900 K": -134}, "gap_of_these_bands_eV": 0.43}, "structure": {"cell": {"a": 6.533, "c": 6.801}, "sites": [["Sm", "6f", 0.3371, 0, 0.25], ["H", "2a", 0, 0, 0.25], ["H", "4d", "1/3", "2/3", 0.1855], ["H", "12g", 0.0302, 0.3513, 0.9081]], "relaxed_in": "r²SCAN", "starting_structure": "a calculated one from the Materials Project"}, "ground_state": {"method": "r²SCAN", "program": "our DFT code", "energy_above_hull_meV_per_atom": 0, "magnetic_order_without_4f_moments": "none"}, "notes_on_the_results": {"notes": ["The bands are r²SCAN's, corrected by a fit to HSE06's own levels at 55 k-points. Near the edges the fit misses a point that is left out of it by about 1 meV, on average.", "The bands have a gap of 0.43 eV, against a gap of 0.14 eV in r²SCAN. The 4f electrons of Sm are held in the core. That leaves out their moments, which would scatter the carriers, and their levels, which may lie in the gap and trap them.", "Within 0.3 eV of their bottom, the conduction bands have minima at Γ (one valley).", "These bands leave out spin–orbit coupling, which our DFT code can't give with the PAW files that we made to hold 4f in the core. It would change the coefficient wherever it splits or moves a band's edge. In VASP's r²SCAN, the bands have a gap of 0.15 eV with it, and a gap of 0.15 eV without.", "The undoped crystal's own electrons and holes change the coefficient by 10 μV/K or more up to 10¹⁸ per cm³ at 600 K and up to 10¹⁹ at 900 K, and the second set's often at heavier doping and lower temperature too. Those values hang on the gap, and on giving electrons and holes the same relaxation time.", "A null Seebeck coefficient at one doping is where the Fermi level would lie over 0.5 eV beyond the gap, which wasn't calculated.", "The remaining notes are on the crystal's structure and ground state.", "In r²SCAN, a gap as narrow as this crystal's is often half the real one, or less."]}, "run_times": {"this_property": ["Our DFT code, r²SCAN single point with band energies, 3 runs (24 atoms, 5×5×5 k-mesh): from 4 s (bands at 46 k-points) to 8 s (bands at 27 k-points) on 16 vCPUs, summing to 18 s.", "Our DFT code, r²SCAN single point with band energies (24 atoms, 5×5×5 k-mesh, bands at 7 k-points): 14 s on 4 vCPUs (Intel Xeon).", "Gaussian-process model of a hybrid's correction to the bands, 3 runs: 1 s each on 4 vCPUs (AMD EPYC), summing to 3 s.", "Our DFT code, HSE06 single point with band energies, 2 runs (24 atoms, 36 k-points, light settings): 6.2 min (bands at 20 k-points) and 10 min (bands at 28 k-points) on 16 vCPUs (Intel Xeon).", "BoltzTraP2, band interpolation and Boltzmann transport (24 atoms, 4 bands, 76 irreducible k-points): 3 s on 4 vCPUs (AMD EPYC).", "BoltzTraP2, band interpolation and search for valleys (24 atoms, 4 bands, 76 irreducible k-points): 2 s on 4 vCPUs (AMD EPYC).", "Together these used 4.5 vCPU-hours."]}}